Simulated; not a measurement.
{"formula": "RbBaZn2F8", "space_group": "I-4", "property": "magnetic ground state among collinear orders", "method": {"name": "r²SCAN", "program": "dft", "known_error": "On oxides and halides that come out as metals without a U in our tests, it told rightly whether a magnet has a net moment or is an antiferromagnet in 25 of 44, and gave moments to 32 of 38 that have no magnetic order. Its competing phases and elements may have used any of our builds. Put on one zero, their energies agreed within 0.13 meV per atom in nine of ten, but about one magnetic run in fifty ended in another state."}, "notes": ["The moments are spins alone, and a site's is that within a sphere whose radius is about 0.4 of its atom's shortest bond.", "A label such as Zn1 counts that element's sites, in the structure's order.", "Without a U, r²SCAN can turn an insulating oxide or halide with moments into a metal.", "r²SCAN can give a metal moments that are too large, or that the real one lacks, and can choose the wrong order."], "caution": "Some of these results are doubtful; see the notes after them.", "values": {"magnetic_order": "ferromagnetic", "kind_of_order_is_decided_in_this_method": false, "net_moment_μB_per_formula_unit": 1.0, "magnetisation_T": 0.056, "site_moments_μB": {"Zn1": 0.12, "Zn2": 0.17, "F1": 0.07, "F2": 0.1}, "spin_polarisation_at_fermi_level_percent": -100, "whole_band_gap_of_the_insulating_spin_eV": 6.38, "list_of_orders": [{"order": "parallel spins", "energy_meV_per_magnetic_atom": 0}, {"order": "spins opposed in 1/4 of the Zn2–Zn2 pairs at 5.84 Å and 1/4 at 7.35 Å", "energy_meV_per_magnetic_atom": 2.6}, {"order": "spins opposed in half of the Zn2–Zn2 pairs at 5.84 Å and half at 7.35 Å", "energy_meV_per_magnetic_atom": 5.5}, {"order": "spins opposed in all of the Zn2–Zn2 pairs at 5.84 Å and half at 7.35 Å", "energy_meV_per_magnetic_atom": 16.4}]}, "structure": {"cell": {"a": 5.841, "c": 12.16}, "sites": [["Rb", "2a", 0, 0, 0], ["Ba", "2c", 0, 0.5, 0.25], ["Zn", "2b", 0, 0, 0.5], ["Zn", "2d", 0, 0.5, 0.75], ["F", "8g", 0.1272, 0.2453, 0.422], ["F", "8g", 0.1508, 0.7431, 0.816]], "relaxed_in": "r²SCAN", "starting_structure": "a calculated one from the Alexandria database"}, "ground_state": {"method": "r²SCAN", "program": "dft", "energy_above_hull_meV_per_atom": 112}, "notes_on_the_results": {"notes": ["By their coarse meshes of k-points, the list's energies can be several meV off.", "The polarisation is averaged over about 0.1 eV, and is negative since it favours the minority spin.", "The magnetic order is undecided, since the lowest states are too close to rank with confidence. One of them has opposed spins and no net moment, and the values are for another.", "This is the lowest state found from eight collinear starts. The list's distances and energies, per Zn, are from rougher runs with fewer k-points, on the structure relaxed from parallel spins. With the full k-points, and relaxed only where that promised a gain, the best other state of short period (spins opposed in half of the pairs at 5.84 Å and half at 7.35 Å) lies 5.5 meV per Zn higher. An order that turns over less often, as with two layers up and two down, or unevenly, as with one spin in four, lies closer to parallel spins, at +2.6 meV per Zn with the full k-points, but isn't counted as the best other state. The list leaves out further states, from +16.5 up.", "The Zn ions lie on a symmetry axis and, by a rough count from the net moment, may have their d level partly filled. Uniform strains that split it led to no clearly lower state, but no run started from a Jahn–Teller distortion that alternates from ion to ion. So r²SCAN could have missed a gap that needs such a distortion, or an order of the orbitals or charges.", "The ground state's Fermi level lies about 0.1 eV below a gap of about 5.9 eV, with 1 hole between them for every 12 atoms. It is a half-metal, with its gap in the majority spin."]}}